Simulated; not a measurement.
{"series": "Be on Ga in GaAlAs₂", "what_changes": "the dopant's concentration, and with it the shape of its ordered array", "about": "These values are gathered from the members' own records, and the series may have further members that aren't given here. A pair of members is compared in the methods that have both. The methods disagree on it if two put it in opposite orders, each by more than any stated margin, and it's otherwise too close to tell if one is within that margin. Signs are counted likewise. A percentage is null where the mean size is within the margin. Agreement between methods doesn't show that they're right.", "quantities": [{"quantity": "free electrons for each dopant, with holes negative", "methods_and_checks": ["Plane-wave PAW calculations in VASP 6.6.1 (our patched build) of ordered supercells with the undoped lattice, on r²SCAN's structures (with rVV10 in a layered host), with no spin–orbit coupling. Our own script unfolds their bands onto the host's."], "members": [{"member": "3.12% of the Ga sites (3.4×10²⁰ cm⁻³)", "r²SCAN": -1.0, "TASK": -1.0, "LAK": -1.0}, {"member": "6.25% of the Ga sites (6.8×10²⁰ cm⁻³)", "HSE06": -1.0, "r²SCAN": -1.0, "TASK": -1.0, "LAK": -1.0}, {"member": "12.5% of the Ga sites (1.4×10²¹ cm⁻³)", "HSE06": -1.0, "r²SCAN": -1.0, "TASK": -1.0, "LAK": -1.0}], "agreement": {"margin": 0.15, "all methods": {"on_each_member's_sign": {"agree": 3, "disagree": 0}, "on_each_pair's_order": {"agree": 0, "disagree": 0, "too_close_to_tell": 3}}, "TASK against r²SCAN": {"on_each_member's_sign": {"agree": 3, "disagree": 0}, "on_each_pair's_order": {"agree": 0, "disagree": 0, "too_close_to_tell": 3}, "mean_difference": 0.0, "mean_absolute_difference_as_percent_of_the_mean_size": 0.0, "mean_absolute_difference_in_changes_between_members_as_percent_of_their_mean_size": null}, "LAK against r²SCAN": {"on_each_member's_sign": {"agree": 3, "disagree": 0}, "on_each_pair's_order": {"agree": 0, "disagree": 0, "too_close_to_tell": 3}, "mean_difference": 0.0, "mean_absolute_difference_as_percent_of_the_mean_size": 0.0, "mean_absolute_difference_in_changes_between_members_as_percent_of_their_mean_size": null}, "HSE06 against r²SCAN": {"on_each_member's_sign": {"agree": 2, "disagree": 0}, "on_each_pair's_order": {"agree": 0, "disagree": 0, "too_close_to_tell": 1}, "mean_difference": 0.0, "mean_absolute_difference_as_percent_of_the_mean_size": 0.0, "mean_absolute_difference_in_changes_between_members_as_percent_of_their_mean_size": null}}}, {"quantity": "the change in the gap between the host's band edges, at the undoped lattice, in eV", "methods_and_checks": ["Plane-wave PAW calculations in VASP 6.6.1 (our patched build) of ordered supercells with the undoped lattice, on r²SCAN's structures (with rVV10 in a layered host), with no spin–orbit coupling. Our own script unfolds their bands onto the host's. None of these functionals has the carriers' dynamical screening, which narrows a real doped crystal's gap, and only the hybrid has part of their exchange. The gap's narrowing by carriers missed our check: for Si in β-Ga₂O₃ and Zn in GaAs, HSE06 gave only about 12% of that inferred from measurements, and the meta-GGAs about 5%. For 11 isovalent dopants in tetrahedral hosts and In₂O₃, HSE06's change of gap, with the lattice free, always had the measured sign, and a median error of 0.02 eV, or 18% (15 to 34% in the meta-GGAs). It missed our check on the differences between one host's dopants. The array's shape matters. For 147 dopants in two shapes of cell, scaled to one concentration, r²SCAN's change of gap differed by a median of 0.012 eV (28% of it), and for one in ten by over 0.04 eV, or more than its own size. The edges are the host's own, at Γ and at R, and each is the mean of any states that the dopant splits, at one k-point of the cell. Its own states, a split-off one or another valley may lie further into the gap."], "members": [{"member": "3.12% of the Ga sites (3.4×10²⁰ cm⁻³)", "r²SCAN": 0.006, "TASK": 0.005, "LAK": 0.0}, {"member": "6.25% of the Ga sites (6.8×10²⁰ cm⁻³)", "HSE06": -0.004, "r²SCAN": 0.023, "TASK": 0.013, "LAK": 0.009}, {"member": "12.5% of the Ga sites (1.4×10²¹ cm⁻³)", "HSE06": 0.045, "r²SCAN": 0.077, "TASK": 0.073, "LAK": 0.057}], "agreement": {"margin": 0.01, "all methods": {"on_each_member's_sign": {"agree": 1, "disagree": 0, "too_close_to_tell": 2}, "on_each_pair's_order": {"agree": 2, "disagree": 0, "too_close_to_tell": 1}}, "TASK against r²SCAN": {"on_each_member's_sign": {"agree": 2, "disagree": 0, "too_close_to_tell": 1}, "on_each_pair's_order": {"agree": 2, "disagree": 0, "too_close_to_tell": 1}, "mean_difference": -0.005, "mean_absolute_difference_as_percent_of_the_mean_size": 14.2, "mean_absolute_difference_in_changes_between_members_as_percent_of_their_mean_size": 12.7}, "LAK against r²SCAN": {"on_each_member's_sign": {"agree": 1, "disagree": 0, "too_close_to_tell": 2}, "on_each_pair's_order": {"agree": 2, "disagree": 0, "too_close_to_tell": 1}, "mean_difference": -0.0133, "mean_absolute_difference_as_percent_of_the_mean_size": 37.7, "mean_absolute_difference_in_changes_between_members_as_percent_of_their_mean_size": 19.7}, "HSE06 against r²SCAN": {"on_each_member's_sign": {"agree": 1, "disagree": 0, "too_close_to_tell": 1}, "on_each_pair's_order": {"agree": 1, "disagree": 0}, "mean_difference": -0.0295, "mean_absolute_difference_as_percent_of_the_mean_size": 59.0, "mean_absolute_difference_in_changes_between_members_as_percent_of_their_mean_size": 9.3}}}, {"quantity": "the change in the gap once the lattice is free, in eV", "methods_and_checks": ["Plane-wave PAW calculations in VASP 6.6.1 (our patched build) of ordered supercells with the undoped lattice, on r²SCAN's structures (with rVV10 in a layered host), with no spin–orbit coupling. Our own script unfolds their bands onto the host's. None of these functionals has the carriers' dynamical screening, which narrows a real doped crystal's gap, and only the hybrid has part of their exchange. The gap's narrowing by carriers missed our check: for Si in β-Ga₂O₃ and Zn in GaAs, HSE06 gave only about 12% of that inferred from measurements, and the meta-GGAs about 5%. For 11 isovalent dopants in tetrahedral hosts and In₂O₃, HSE06's change of gap, with the lattice free, always had the measured sign, and a median error of 0.02 eV, or 18% (15 to 34% in the meta-GGAs). It missed our check on the differences between one host's dopants. The array's shape matters. For 147 dopants in two shapes of cell, scaled to one concentration, r²SCAN's change of gap differed by a median of 0.012 eV (28% of it), and for one in ten by over 0.04 eV, or more than its own size. The edges are the host's own, at Γ and at R, and each is the mean of any states that the dopant splits, at one k-point of the cell. Its own states, a split-off one or another valley may lie further into the gap. To that is added the undoped host's change of gap, in r²SCAN, under the strain that would free the doped cell."], "members": [{"member": "3.12% of the Ga sites (3.4×10²⁰ cm⁻³)", "r²SCAN": 0.018, "TASK": 0.017, "LAK": 0.012}, {"member": "6.25% of the Ga sites (6.8×10²⁰ cm⁻³)", "HSE06": 0.02, "r²SCAN": 0.047, "TASK": 0.037, "LAK": 0.033}, {"member": "12.5% of the Ga sites (1.4×10²¹ cm⁻³)", "HSE06": 0.095, "r²SCAN": 0.126, "TASK": 0.122, "LAK": 0.107}], "agreement": {"margin": 0.01, "all methods": {"on_each_member's_sign": {"agree": 3, "disagree": 0}, "on_each_pair's_order": {"agree": 3, "disagree": 0}}, "TASK against r²SCAN": {"on_each_member's_sign": {"agree": 3, "disagree": 0}, "on_each_pair's_order": {"agree": 3, "disagree": 0}, "mean_difference": -0.005, "mean_absolute_difference_as_percent_of_the_mean_size": 7.9, "mean_absolute_difference_in_changes_between_members_as_percent_of_their_mean_size": 8.3}, "LAK against r²SCAN": {"on_each_member's_sign": {"agree": 3, "disagree": 0}, "on_each_pair's_order": {"agree": 3, "disagree": 0}, "mean_difference": -0.013, "mean_absolute_difference_as_percent_of_the_mean_size": 20.4, "mean_absolute_difference_in_changes_between_members_as_percent_of_their_mean_size": 12.0}, "HSE06 against r²SCAN": {"on_each_member's_sign": {"agree": 2, "disagree": 0}, "on_each_pair's_order": {"agree": 1, "disagree": 0}, "mean_difference": -0.029, "mean_absolute_difference_as_percent_of_the_mean_size": 33.5, "mean_absolute_difference_in_changes_between_members_as_percent_of_their_mean_size": 5.1}}}, {"quantity": "the Fermi level's depth into the valence band, in eV", "methods_and_checks": ["Plane-wave PAW calculations in VASP 6.6.1 (our patched build) of ordered supercells with the undoped lattice, on r²SCAN's structures (with rVV10 in a layered host), with no spin–orbit coupling. Our own script unfolds their bands onto the host's. The rise of the absorption edge, or of the Fermi level over the valence edge, missed our check: for 10 donors in oxides and GaN, HSE06's was always above the measured one, by a median of 0.24 eV, or 82%, and the meta-GGAs' by 0.23 to 0.29 eV. It had the right order in 39 of the 41 pairs of one lab's samples that differ by over 0.05 eV. Between two shapes of cell, for 120 donors and acceptors in r²SCAN, the dopant's effect on the Fermi level differed by a median of 0.006 eV (2% of its depth), and for one in ten by over 0.04 eV (9%). Its effect on the mass differed by under 4% of the mass for nine in ten."], "members": [{"member": "3.12% of the Ga sites (3.4×10²⁰ cm⁻³)", "r²SCAN": 0.119, "TASK": 0.122, "LAK": 0.118}, {"member": "6.25% of the Ga sites (6.8×10²⁰ cm⁻³)", "HSE06": 0.193, "r²SCAN": 0.179, "TASK": 0.185, "LAK": 0.179}, {"member": "12.5% of the Ga sites (1.4×10²¹ cm⁻³)", "HSE06": 0.289, "r²SCAN": 0.278, "TASK": 0.285, "LAK": 0.278}], "agreement": {"margin": 0.03, "all methods": {"on_each_member's_sign": {"agree": 3, "disagree": 0}, "on_each_pair's_order": {"agree": 3, "disagree": 0}}, "TASK against r²SCAN": {"on_each_member's_sign": {"agree": 3, "disagree": 0}, "on_each_pair's_order": {"agree": 3, "disagree": 0}, "mean_difference": 0.00533, "mean_absolute_difference_as_percent_of_the_mean_size": 2.8, "mean_absolute_difference_in_changes_between_members_as_percent_of_their_mean_size": 2.5}, "LAK against r²SCAN": {"on_each_member's_sign": {"agree": 3, "disagree": 0}, "on_each_pair's_order": {"agree": 3, "disagree": 0}, "mean_difference": -0.000333, "mean_absolute_difference_as_percent_of_the_mean_size": 0.2, "mean_absolute_difference_in_changes_between_members_as_percent_of_their_mean_size": 0.6}, "HSE06 against r²SCAN": {"on_each_member's_sign": {"agree": 2, "disagree": 0}, "on_each_pair's_order": {"agree": 1, "disagree": 0}, "mean_difference": 0.0125, "mean_absolute_difference_as_percent_of_the_mean_size": 5.5, "mean_absolute_difference_in_changes_between_members_as_percent_of_their_mean_size": 3.0}}}, {"quantity": "the holes' optical mass, in free electron masses", "methods_and_checks": ["Plane-wave PAW calculations in VASP 6.6.1 (our patched build) of ordered supercells with the undoped lattice, on r²SCAN's structures (with rVV10 in a layered host), with no spin–orbit coupling. Our own script unfolds their bands onto the host's. The masses missed our check against measured plasma energies: for 10 pairs of host and dopant, HSE06's median error was 32%, and the meta-GGAs' 19 to 34%. In HSE06, Mo in In₂O₃ got no mass, and counts as a miss. P in Ge was within 1%, Sn in In₂O₃ about 10% too light, C in GaAs 45% too heavy, and Nb in SrTiO₃ 65% too light. Two labs' masses for Al in ZnO themselves differ by a factor of 1.8. Between two shapes of cell, for 120 donors and acceptors in r²SCAN, the dopant's effect on the Fermi level differed by a median of 0.006 eV (2% of its depth), and for one in ten by over 0.04 eV (9%). Its effect on the mass differed by under 4% of the mass for nine in ten."], "members": [{"member": "3.12% of the Ga sites (3.4×10²⁰ cm⁻³)", "r²SCAN": 0.466, "TASK": 0.463, "LAK": 0.482}, {"member": "6.25% of the Ga sites (6.8×10²⁰ cm⁻³)", "HSE06": 0.465, "r²SCAN": 0.483, "TASK": 0.478, "LAK": 0.497}, {"member": "12.5% of the Ga sites (1.4×10²¹ cm⁻³)", "HSE06": 0.494, "r²SCAN": 0.514, "TASK": 0.507, "LAK": 0.529}], "agreement": {"margin": 0.04, "all methods": {"on_each_member's_sign": {"agree": 3, "disagree": 0}, "on_each_pair's_order": {"agree": 1, "disagree": 0, "too_close_to_tell": 2}}, "TASK against r²SCAN": {"on_each_member's_sign": {"agree": 3, "disagree": 0}, "on_each_pair's_order": {"agree": 1, "disagree": 0, "too_close_to_tell": 2}, "mean_difference": -0.005, "mean_absolute_difference_as_percent_of_the_mean_size": 1.0, "mean_absolute_difference_in_changes_between_members_as_percent_of_their_mean_size": null}, "LAK against r²SCAN": {"on_each_member's_sign": {"agree": 3, "disagree": 0}, "on_each_pair's_order": {"agree": 1, "disagree": 0, "too_close_to_tell": 2}, "mean_difference": 0.015, "mean_absolute_difference_as_percent_of_the_mean_size": 3.1, "mean_absolute_difference_in_changes_between_members_as_percent_of_their_mean_size": null}, "HSE06 against r²SCAN": {"on_each_member's_sign": {"agree": 2, "disagree": 0}, "on_each_pair's_order": {"agree": 0, "disagree": 0, "too_close_to_tell": 1}, "mean_difference": -0.019, "mean_absolute_difference_as_percent_of_the_mean_size": 3.8, "mean_absolute_difference_in_changes_between_members_as_percent_of_their_mean_size": null}}}, {"quantity": "the holes' optical mass over that of the undoped host's rigid bands with as many, less one, in %", "methods_and_checks": ["Plane-wave PAW calculations in VASP 6.6.1 (our patched build) of ordered supercells with the undoped lattice, on r²SCAN's structures (with rVV10 in a layered host), with no spin–orbit coupling. Our own script unfolds their bands onto the host's. Between two shapes of cell, for 120 donors and acceptors in r²SCAN, the dopant's effect on the Fermi level differed by a median of 0.006 eV (2% of its depth), and for one in ten by over 0.04 eV (9%). Its effect on the mass differed by under 4% of the mass for nine in ten."], "members": [{"member": "3.12% of the Ga sites (3.4×10²⁰ cm⁻³)", "r²SCAN": 1.0, "TASK": 1.0, "LAK": 1.0}, {"member": "6.25% of the Ga sites (6.8×10²⁰ cm⁻³)", "HSE06": 0.0, "r²SCAN": 1.0, "TASK": 1.0, "LAK": 1.0}, {"member": "12.5% of the Ga sites (1.4×10²¹ cm⁻³)", "HSE06": 1.0, "r²SCAN": 2.0, "TASK": 2.0, "LAK": 1.0}], "agreement": {"margin": 8.0, "all methods": {"on_each_member's_sign": {"agree": 0, "disagree": 0, "too_close_to_tell": 3}, "on_each_pair's_order": {"agree": 0, "disagree": 0, "too_close_to_tell": 3}}, "TASK against r²SCAN": {"on_each_member's_sign": {"agree": 0, "disagree": 0, "too_close_to_tell": 3}, "on_each_pair's_order": {"agree": 0, "disagree": 0, "too_close_to_tell": 3}, "mean_difference": 0.0, "mean_absolute_difference_as_percent_of_the_mean_size": null, "mean_absolute_difference_in_changes_between_members_as_percent_of_their_mean_size": null}, "LAK against r²SCAN": {"on_each_member's_sign": {"agree": 0, "disagree": 0, "too_close_to_tell": 3}, "on_each_pair's_order": {"agree": 0, "disagree": 0, "too_close_to_tell": 3}, "mean_difference": -0.333, "mean_absolute_difference_as_percent_of_the_mean_size": null, "mean_absolute_difference_in_changes_between_members_as_percent_of_their_mean_size": null}, "HSE06 against r²SCAN": {"on_each_member's_sign": {"agree": 0, "disagree": 0, "too_close_to_tell": 2}, "on_each_pair's_order": {"agree": 0, "disagree": 0, "too_close_to_tell": 1}, "mean_difference": -1.0, "mean_absolute_difference_as_percent_of_the_mean_size": null, "mean_absolute_difference_in_changes_between_members_as_percent_of_their_mean_size": null}}}, {"quantity": "the lattice's mean linear strain over the dopants' density, in Å³", "methods_and_checks": ["r²SCAN in VASP 6.6.1 (our patched build): the stress of an ordered supercell, relaxed at the undoped lattice, over the host's stiffness. Against measured lattices, for 17 dopants in Si, Ge, diamond, GaAs, GaSb and two oxides, the median error in the strain over the dopants' density was 0.25 Å³, or 9%, with every sign right, which passed our check. In those oxides, Nb's in SrTiO₃ was 1% too large, and Sn's in In₂O₃ 37% too small. It has no layered host."], "members": [{"member": "3.12% of the Ga sites (3.4×10²⁰ cm⁻³)", "r²SCAN": -3.86}, {"member": "6.25% of the Ga sites (6.8×10²⁰ cm⁻³)", "r²SCAN": -3.86}, {"member": "12.5% of the Ga sites (1.4×10²¹ cm⁻³)", "r²SCAN": -3.84}]}]}